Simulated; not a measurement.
{"formula": "HfZr2Fe4As4", "space_group": "Pm", "property": "relaxed structure and formation energy", "method": {"name": "r²SCAN", "program": "dft", "known_error": "On magnetic metals in our tests, it missed measured formation enthalpies by 0.08 eV per atom and volumes by 2% on average. Its competing phases and elements may have used any of our builds. Put on one zero, their energies agreed within 0.13 meV per atom in nine of ten, but about one magnetic run in fifty ended in another state."}, "notes": ["The values with spin–orbit coupling rest on a further run, with no atom moved and the spins started along c. All the others leave it out.", "The hull is built from a list of measured and predicted phases of these elements, in the same method. Most of those were relaxed by a learned potential and then loosely by DFT, which in a few left the potential's cell as it was.", "In our tests the cohesive energies of 22 transition metals missed by 0.4 eV per atom on average, and a compound carries its elements' errors in proportion.", "The states at the Fermi level are averaged over about 0.1 eV.", "A label such as Zr1 counts that element's sites, in the structure's order.", "Our list of phases has no other structure of this formula, so none was compared.", "r²SCAN puts the magnetic metals Cr, Fe and Co too low in energy beside many of their compounds, so one that has been made can seem unstable, most of all where that element is among its competing phases. In our tests, the formation energies of CoSb, Co₂P, Zr₂Co, HfCo₂, FeGe, FeSi and Cr₃Si lay about 0.1 to 0.2 eV per atom above measured ones, but those of Pt's alloys with Cr or Fe (CrPt₃, FePt, FePt₃ and Fe₃Pt) lay about as far below.", "r²SCAN can give a metal moments that are too large, or that the real one lacks, and can choose the wrong order."], "values": {"formation_energy_eV_per_atom": -0.624, "energy_above_hull_meV_per_atom": 95, "cohesive_energy_eV_per_atom": 4.98, "band_gap_eV": 0.0, "states_at_fermi_level_per_eV_per_atom": 0.28, "unenhanced_sommerfeld_coefficient_mJ_per_K2_per_mol_of_atoms": 0.66, "density_g_per_cm3": 7.96, "volume_Å3_per_atom": 16.76, "magnetic_order": "antiferromagnetic", "kind_of_order_is_decided_in_this_method": true, "net_moment_μB_per_formula_unit": 0.0, "formation_energy_with_spin_orbit_eV_per_atom": -0.624, "band_gap_with_spin_orbit_eV": 0.0, "states_at_fermi_level_with_spin_orbit_per_eV_per_atom": 0.28, "dimensions_of_bonding": 3, "is_polar": true, "nearest_neighbours_Å": {"Fe–As": 2.45, "Hf–As": 2.62, "Zr–As": 2.74}, "neighbours": {"Hf": "5 As (1 at 2.62 and 4 at 2.69 Å), 6 Fe at 2.96 to 3.36 Å, 2 Zr at 3.42 and 3.53 Å and 2 Hf at 3.71 Å", "Zr1": "5 As (2 at 2.74, 2 at 2.78 and 1 at 2.83 Å), 6 Fe at 2.92 to 3.26 Å, 2 Zr at 3.29 Å and 2 Hf at 3.42 and 3.53 Å", "Zr2": "5 As (2 at 2.75 and 3 at 2.78 Å), 6 Fe at 2.88 to 3.17 Å and 2 Zr at 3.29 Å", "Fe1": "4 As (1 at 2.47, 2 at 2.48 and 1 at 2.54 Å), 2 Fe at 2.52 Å, 3 Zr (2 at 2.92 and 1 at 2.95 Å) and 1 Hf at 3.36 Å [FeAs₄ tetrahedron, angles 97 to 121°]", "Fe2": "4 As (1 at 2.45, 1 at 2.46 and 2 at 2.49 Å), 2 Fe at 2.62 Å, 1 Hf at 2.96 Å and 3 Zr (2 at 3.01 and 1 at 3.26 Å)", "Fe3 and Fe4": "4 As at 2.49 to 2.66 Å, 2 Fe at 2.52 to 2.62 Å, 3 Zr at 2.88 to 3.17 Å and 2 Hf at 2.99 to 3.05 Å", "As1": "4 Fe (1 at 2.45, 1 at 2.47 and 2 at 2.49 Å) and 3 Zr (2 at 2.75 and 1 at 2.83 Å)", "As2": "4 Fe (1 at 2.46, 2 at 2.51 and 1 at 2.54 Å), 1 Hf at 2.62 Å and 2 Zr at 2.78 Å", "As3": "4 Fe (2 at 2.48, 1 at 2.54 and 1 at 2.66 Å), 2 Hf at 2.69 Å and 2 Zr at 2.78 Å", "As4": "4 Fe (2 at 2.49, 1 at 2.53 and 1 at 2.56 Å), 2 Hf at 2.69 Å and 3 Zr (2 at 2.74 and 1 at 2.78 Å)"}, "lowest_mixture_of_other_formulas": [{"formula": "Fe14As", "space_group": "P-1", "share_of_atoms": 0.39, "formation_energy_eV_per_atom": -0.029, "structure_is_from": "our own calculations"}, {"formula": "ZrAs", "space_group": "P6_3/mmc", "share_of_atoms": 0.364, "formation_energy_eV_per_atom": -1.332, "structure_is_from": "the Materials Project"}, {"formula": "HfAs2", "space_group": "Pnma", "share_of_atoms": 0.195, "formation_energy_eV_per_atom": -0.842, "structure_is_from": "the Materials Project"}, {"formula": "HfAs", "space_group": "P6_3/mmc", "share_of_atoms": 0.052, "formation_energy_eV_per_atom": -1.151, "structure_is_from": "the Materials Project"}], "energy_above_that_mixture_meV_per_atom": 95}, "structure": {"cell": {"a": 6.518, "b": 3.711, "c": 7.62, "beta": 89.78}, "sites": [["Hf", "1a", 0, 0, 0], ["Zr", "1a", 0.4914, 0, 0.843], ["Zr", "1b", 0.5865, 0.5, 0.4952], ["Fe", "1a", 0.4396, 0, 0.2279], ["Fe", "1a", 0.9191, 0, 0.6187], ["Fe", "1b", 0.1767, 0.5, 0.7201], ["Fe", "1b", 0.6712, 0.5, 0.1244], ["As", "1a", 0.2767, 0, 0.5204], ["As", "1a", 0.8181, 0, 0.3074], ["As", "1b", 0.2906, 0.5, 0.0545], ["As", "1b", 0.7988, 0.5, 0.8105]], "relaxed_in": "r²SCAN", "before_relaxation": {"source": "a calculated one from the Open Quantum Materials Database", "space_group": "Pm", "cell": {"a": 6.48, "b": 3.746, "c": 7.458, "beta": 90.51}, "sites": [["Hf", "1a", 0, 0, 0], ["Zr", "1a", 0.4873, 0, 0.8479], ["Zr", "1b", 0.5667, 0.5, 0.4898], ["Fe", "1a", 0.4296, 0, 0.2225], ["Fe", "1a", 0.9083, 0, 0.6236], ["Fe", "1b", 0.169, 0.5, 0.7219], ["Fe", "1b", 0.664, 0.5, 0.1211], ["As", "1a", 0.2567, 0, 0.5174], ["As", "1a", 0.805, 0, 0.3077], ["As", "1b", 0.285, 0.5, 0.0641], ["As", "1b", 0.793, 0.5, 0.8065]]}}, "notes_on_the_results": {"notes": ["DFT reaches this structure both by itself and after a learned potential has taken the relaxation's first steps. No distortion of lower symmetry was looked for, except any that an order of spins or orbitals brings, so the crystal may be unstable against one.", "Through its 5 As, Hf shares edges with 2 Hf, 2 Zr and 6 Fe, and corners with 8 Zr and 8 Fe. Through its 5 As, Zr1 shares edges with 2 Hf, 4 Zr and 6 Fe, and corners with 4 Hf and 8 Fe. Through its 5 As, Zr2 shares edges with 4 Zr and 6 Fe, and corners with 4 Hf and 8 Fe. Through its 4 As, each Fe shares edges with 1 to 2 Hf, 3 Zr and 2 Fe, and corners with 0 to 3 Hf, 3 to 5 Zr and 8 Fe (Fe–As–Fe 95 to 133°).", "The formation energy is relative to hcp Hf, ω-Zr (lower in r²SCAN than its usual form), ferromagnetic bcc Fe and black As (not its usual form)."]}, "run_times": {"relaxation_and_ground_state": ["The learned potential PET-OMat, first guess at the structure, which DFT may not use (11 atoms): 12 s on 4 vCPUs (AMD EPYC).", "r²SCAN single point, 3 runs (11 atoms): from 25 s (168 k-points, light settings) to 28 s (54 k-points, spin-polarised) on 4 vCPUs, summing to 79 s.", "r²SCAN single point, 43 runs (spin-polarised): from 13 s (11 atoms, 168 k-points, light settings) to 80 s (22 atoms, 96 k-points, light settings) on 16 vCPUs (AMD EPYC), summing to 25 min.", "r²SCAN relaxation, 7 runs (spin-polarised): from 24 s (11 atoms, 210 k-points, 2 steps) to 91 s (22 atoms, 120 k-points, 8 steps) on 16 vCPUs (AMD EPYC), summing to 6.8 min.", "r²SCAN single point with band energies (22 atoms, 240 k-points, bands at 190 k-points, spin-polarised): 3.4 min on 16 vCPUs (AMD EPYC).", "r²SCAN single point with density of states (22 atoms, 70 k-points, 560-point k-mesh for the density of states, spin-polarised): 1.8 min on 16 vCPUs (AMD EPYC).", "r²SCAN+SOC single point with density of states (22 atoms, 70 k-points, 560-point k-mesh for the density of states): 3.5 min on 16 vCPUs (AMD EPYC).", "Together these used 11 vCPU-hours."]}}